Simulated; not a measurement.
{"formula": "TiVC2", "space_group": "R-3m", "property": "electric field gradients and quadrupole couplings", "method": {"name": "r²SCAN", "program": "dft", "known_error": "In our tests on 74 crystals, 83 quadrupole couplings of various elements lay typically 10% from the measured ones, and within 25% four times in five, though small ones can be far off."}, "notes": ["The gradients are for atoms at rest. Vzz is the tensor's principal value of largest size. A coupling is the size of eQVzz/h, for the isotope's tabulated quadrupole moment Q (Stone, IAEA, INDC(NDS)-0833, 2021)."], "caution": "Some of these results are doubtful; see the notes after them.", "values": {"sites": {"Ti": {"Vzz_1e21_V_per_m2": 0.9, "asymmetry": 0.0, "isotope": "49Ti", "quadrupole_coupling_size_MHz": 5.38, "highest_NQR_line_MHz": 1.15}, "V": {"Vzz_1e21_V_per_m2": -1.38, "asymmetry": 0.0, "Vzz_axis": "along c", "isotope": "51V", "quadrupole_coupling_size_MHz": 1.73, "highest_NQR_line_MHz": 0.371}, "C": {"Vzz_1e21_V_per_m2": -0.12, "asymmetry": 0.0}}}, "structure": {"cell": {"a": 2.989, "c": 14.685}, "sites": [["Ti", "3a", 0, 0, 0], ["V", "3b", 0, 0, 0.5], ["C", "6c", 0, 0, 0.2469]], "relaxed_in": "r²SCAN", "starting_structure": "a calculated one from the Materials Project"}, "ground_state": {"method": "r²SCAN", "program": "dft", "energy_above_hull_meV_per_atom": 25, "magnetic_order": "none"}, "notes_on_the_results": {"notes": ["By Löwdin's projections, V's d orbitals hold 3.72 electrons, and dxy + dx²−y² − (dxz + dyz)/2 − dz² is −0.04, with z along the axis of Vzz. These counts move charge from anions to cations, so they compare only between sites with like neighbours, and to about 0.03 electron. A positive imbalance makes Vzz more positive, but uneven p orbitals, which aren't counted, often outweigh it.", "At Ti and C, a coarser mesh of k-points may change the gradient by up to a quarter, or by 0.04 × 10²¹ V/m² where it is small."]}, "run_times": {"this_property": ["r²SCAN single point with electric field gradients (4 atoms, 27,436 k-points): 13 s on 16 vCPUs (AMD EPYC).", "r²SCAN single point with electric field gradients (4 atoms, 10,976 k-points): 18 s on 4 vCPUs (AMD EPYC).", "r²SCAN single point (4 atoms, 5,324 k-points): 12 s on 4 vCPUs (AMD EPYC).", "Together these used 5.5 vCPU-minutes."]}}